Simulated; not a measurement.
{"formula": "LuMnSi", "space_group": "Pnma", "property": "magnetic moments under pressure", "method": {"name": "r²SCAN, from cells of slightly less and more volume with the shape and atoms relaxed, at 0 K", "program": "dft", "known_error": "In our tests of r²SCAN on three strongly magnetic metals, the net moment's fall with pressure was within 12% of the measured one in two of them, but three times too small in YFe₂, and in 29 crystals whose d ln m/d ln V was 1 or more, another meta-GGA found no magnetic order in half, and typically differed by a factor of two in the rest."}, "notes": ["r²SCAN can give V, Cr or Mn moments that are too large, or that the real metal lacks, and may then make it far too soft. In one test, on ten metals in which a third or more of the atoms were of those elements and had at least 1 μB, three bulk moduli were 24 to 43% below the measured ones, and the rest within 18%.", "The remaining notes are on the crystal's structure and ground state.", "r²SCAN can give a metal moments that are too large, or that the real one lacks, and can choose the wrong order.", "r²SCAN's large moments on Mn made several metals' volumes over 5% too large in our tests."], "structure": {"cell": {"a": 6.79, "b": 4.017, "c": 7.851}, "sites": [["Lu", "4c", 0.0223, 0.25, 0.1825], ["Mn", "4c", 0.1443, 0.25, 0.5633], ["Si", "4c", 0.2742, 0.25, 0.8816]], "relaxed_in": "r²SCAN", "starting_structure": "a measured one from the Crystallography Open Database"}, "values": {"log_moment_slope_with_log_volume": 0.78, "hydrostatic_bulk_modulus_GPa": 91.3}, "ground_state": {"method": "r²SCAN", "program": "dft", "energy_above_hull_meV_per_atom": 0, "magnetic_order": "antiferromagnetic"}, "notes_on_the_results": {"notes": ["With 2% less and more volume (steps of 0.02 in ln V), and the shape and atoms relaxed, in the same magnetic order, the pressure changes by +1.90 and −1.75 GPa, which is a bulk modulus of 91.3 GPa. Each 1% of volume changes a by 0.31%, b by 0.29% and c by 0.41%.", "The integral of the spin density's size, which is 1.39 μB per atom, changes by −1.59% when squeezed and by +1.52% when stretched, so d ln m/d ln V is 0.78."]}, "run_times": {"this_property": ["r²SCAN relaxation in a fixed cell, 6 runs (12 atoms, 420 k-points, spin-polarised): from 45 s (1 step) to 77 s (3 steps) on 16 vCPUs (AMD EPYC), summing to 6.5 min."]}}